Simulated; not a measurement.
{"formula": "BaAu2In", "space_group": "R-3m", "property": "plasma frequency and Fermi velocity", "method": {"name": "r²SCAN", "program": "The DFT code and BoltzTraP2 26.3.1", "known_error": "In our tests on 28 metals, its plasma frequencies missed the measured ones by 13% in the median and were mostly too high, most of all in the magnets Fe and FeSn, at 1.7 and 2.6 times the measured."}, "notes": ["BoltzTraP2 interpolated the bands from 550 irreducible k-points. The sums over the Fermi surface are at 300 K, without spin–orbit coupling. The plasma frequency is Drude's, unscreened. All electrons are taken to have one mean free path λ, which isn't calculated. Correlations that make electrons heavier are left out."], "values": {"plasma_frequency_eV": 5.4, "rms_fermi_velocity_1e5_m_per_s": 7.97, "resistivity_times_mean_free_path_1e-16_ohm_m2": 15.1, "lowest_plasma_frequency_eV": 2.53, "highest_plasma_frequency_eV": 6.37, "resistivity_times_mean_free_path_along_best_axis_1e-16_ohm_m2": 11.3, "resistivity_times_mean_free_path_along_worst_axis_1e-16_ohm_m2": 44.8}, "structure": {"cell": {"a": 4.79, "c": 16.804}, "sites": [["Ba", "3a", 0, 0, 0], ["Au", "6c", 0, 0, 0.2041], ["In", "3b", 0, 0, 0.5]], "relaxed_in": "r²SCAN", "starting_structure": "a guess, made by putting other elements into a known structure and scaling its cell"}, "ground_state": {"method": "r²SCAN", "program": "dft", "energy_above_hull_meV_per_atom": 79, "magnetic_order": "none"}, "notes_on_the_results": {"notes": ["The plasma frequency is 6.37 eV in the ab plane and 2.53 along c, with a root mean square of 5.40. On their own k-mesh, these sums have 0.49 states per eV and atom at the Fermi level.", "The resistivity times λ is 11.3 × 10⁻¹⁶ Ω m² in the ab plane and 44.8 along c, with a harmonic mean of 15.1.", "The remaining notes are on the crystal's structure and ground state.", "Another structure of this formula, one from Alexandria in space group Pnma, lies 36 meV per atom below the crystal."]}, "run_times": {"this_property": ["r²SCAN single point with band energies, 4 runs (4 atoms, 448 k-points): from 14 s (bands at 196 k-points) to 51 s (bands at 320 k-points) on 4 vCPUs (Intel Xeon), summing to 2.2 min.", "r²SCAN single point with band energies (4 atoms, 448 k-points, bands at 550 k-points): 16 s on 16 vCPUs (AMD EPYC).", "BoltzTraP2, band interpolation and Boltzmann transport, 3 runs (4 atoms, 3 bands): from 8 s (80 irreducible k-points) to 11 s (550 irreducible k-points) on 4 vCPUs (AMD EPYC), summing to 27 s.", "Together these used 15 vCPU-minutes."]}}